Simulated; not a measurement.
{"formula": "K3FeNp2O9", "space_group": "P-3m1", "property": "refractive index and optical absorption", "method": {"name": "r²SCAN by independent particles, moved to HSE06's gap, without excitons, local fields, phonons or spin–orbit coupling", "program": "dft", "known_error": "We have no test on magnets, and in our tests on 54 other crystals with direct gaps over 1.2 eV, it missed the refractive index measured below the gap by 3% on average."}, "notes": ["In a magnet one shift for all transitions is crude, and those within an ion's own shell, which colour many such crystals, are missing. With Np, spin–orbit coupling could lower the edge by anything from almost nothing to about 1.2 eV, and no value from this spectrum is corrected for that. If p, d or f levels of Np form a band edge, spin–orbit coupling mixes them, which can brighten a weak or forbidden transition, though not one that parity forbids. r²SCAN misplaces the f levels of Np, so the transitions from or to them are unreliable.", "Spin–orbit coupling, which is left out, splits a partly filled f shell, and may change the gap and this spectrum markedly.", "The onsets share the error of HSE06's gap. We have no test on such magnets, and in our tests on four magnetic dioxides of actinides HSE06 missed the measured gap by 0.3 eV on average.", "The remaining notes are on the crystal's structure and ground state.", "A partly filled 5f shell has several states in r²SCAN, and a calculation can end in one that is up to 0.1 eV per atom above the lowest, with another gap and another ranking of the magnetic orders.", "The ground state's moments on neptunium are the spins alone, without the orbital moments that spin–orbit coupling brings. The real moments on neptunium, and their order, may be quite different, or they may vanish.", "r²SCAN puts the filled 5f levels of neptunium too high and the empty ones too low, so the real gap may be much wider than r²SCAN's, as it was by 1.5 to 2 eV in our tests of three dioxides.", "With spin–orbit coupling a gap in r²SCAN is usually too narrow, so it needn't be nearer the real one than the gap without.", "r²SCAN can choose the wrong magnetic order, or give one to a crystal that really has none."], "values": {"refractive_index_at_long_wavelengths": 2.26, "electronic_permittivity": 5.13, "refractive_index_at_589_nm": 2.39, "refractive_index_at_589_nm_by_polarisation": {"across c": 2.38, "along c": 2.41}, "birefringence_at_long_wavelengths": 0.015, "birefringence_at_589_nm": 0.023, "abbe_number": 13, "onset_of_direct_absorption_at_1_per_μm_eV": 3.32, "onset_above_band_gap_eV": 0.07, "onset_of_direct_absorption_at_10_per_μm_eV": 3.71, "direct_absorption_at_589_nm_per_μm": 0, "efficiency_of_an_ideal_solar_cell_0.5_μm_thick_by_direct_absorption_percent": 2.1}, "structure": {"cell": {"a": 5.808, "c": 7.143}, "sites": [["K", "1a", 0, 0, 0], ["K", "2d", "1/3", "2/3", 0.3388], ["Fe", "1b", 0, 0, 0.5], ["Np", "2d", "1/3", "2/3", 0.8194], ["O", "3e", 0.5, 0, 0], ["O", "6i", 0.1655, 0.8345, 0.6633]], "relaxed_in": "r²SCAN", "starting_structure": "a calculated one from the Alexandria database"}, "ground_state": {"method": "r²SCAN", "program": "dft", "energy_above_hull_meV_per_atom": 31, "magnetic_order": "antiferromagnetic"}, "notes_on_the_results": {"notes": ["Every transition is moved up by 1.51 eV, which makes the least direct gap 3.27 eV, as in HSE06. That is also its band gap, to within 0.02 eV.", "The transition across r²SCAN's least direct gap is forbidden or nearly so: its Kane energy 2|p|²/m is under 0.01 eV. The first transition at that point whose mean Kane energy is 1 eV or more lies 1.28 eV higher.", "The polarisations' onsets lie close together: their spread, from where one reaches 1 per μm to where all do, is 0.03 eV.", "Up to 10 eV, the mean ε₂, smoothed by 0.1 eV, has peaks of 7.5 at 4.7 eV and 4.4 at 7.0 eV."]}, "run_times": {"this_property": ["HSE06 single point with band energies (30 atoms, 36 k-points, bands at 4 k-points, spin-polarised): 12 min on 16 vCPUs (Intel Xeon).", "HSE06 single point with band energies (30 atoms, 36 k-points, bands at 4 k-points, spin-polarised): 5.8 min on 32 vCPUs (Intel Xeon).", "PBEsol+U single point, 2 runs (30 atoms, 9 k-points, spin-polarised): 22 to 25 s each on 4 vCPUs (Intel Xeon).", "PBEsol+U search for the lowest filling of the orbitals (30 atoms, 9 k-points, spin-polarised, light settings): 63 s on 4 vCPUs (Intel Xeon).", "r²SCAN single point with independent-particle optics, 2 runs (30 atoms, 144 k-points, spin-polarised): 42 s (1 k-point for the optics, 101 empty bands) and 9.6 min (148 empty bands, k·p interpolation between the k-points) on 16 vCPUs.", "Together these used 9.1 vCPU-hours."]}}